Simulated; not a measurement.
{"formula": "Bi4Sb3Te", "space_group": "Pm", "property": "surface energy and work function", "of": {"face": "(1 0 -1)", "terminations": ["2 Bi, with SbTe at 0.19 Å beneath it as cut", "BiSb2, with Bi at 0.13 Å beneath it as cut"]}, "method": {"name": "r²SCAN+rVV10 on a slab", "program": "dft", "known_error": "In our r²SCAN tests, work functions were 0.2 eV too low on average and up to 0.7 (37 faces of 16 crystals), and five elements' mean surface energies within 21% of measurement; compounds' are untested."}, "notes": ["The surface stress is rough: in our test on one face of a metal, it went from 0.8 to 1.9 N/m with the mesh and the thickness.", "The cut breaks 7.4 Bi–Sb (3.00 to 3.26 Å) and 2.5 Bi–Te (3.37 Å) bonds per nm², for the two new faces together.", "The slab's two sides differ, so its energy and stress are their means, and any pair of numbers is in the order of the terminations.", "The slab is bare and stoichiometric. A learned potential (PET-OMat) chose its cut and starting positions, from which r²SCAN+rVV10 relaxed it, with its middle held. A reconstruction may have been missed, and no other thickness was tried.", "The values leave out spin–orbit coupling."], "structure": {"cell": {"a": 7.84, "b": 4.398, "c": 7.951, "beta": 108.22}, "sites": [["Bi", "1a", 0, 0, 0], ["Bi", "1a", 0.486, 0, 0.4861], ["Bi", "1b", 0.0053, 0.5, 0.5115], ["Bi", "1b", 0.4986, 0.5, 0.0177], ["Sb", "1a", 0.2166, 0, 0.7473], ["Sb", "1a", 0.7163, 0, 0.2472], ["Sb", "1b", 0.2201, 0.5, 0.2475], ["Te", "1b", 0.7153, 0.5, 0.747]], "relaxed_in": "r²SCAN+rVV10", "starting_structure": "a calculated one from the Alexandria database", "slab": {"atoms": 24, "thickness_A": 19.2, "surface_cell": {"a": 4.4, "b": 9.26, "gamma": 90.0}}}, "values": {"mean_surface_energy_J_per_m2": 0.43, "work_function_eV": [4.08, 4.12], "mean_tensile_surface_stress_averaged_over_directions_N_per_m": 0.1, "outer_atoms_move_out_from_slab_middle_A": [{"Bi": -0.1}, {"Bi": -0.12, "Sb": -0.12}]}, "ground_state": {"method": "r²SCAN+rVV10", "program": "dft", "energy_above_hull_meV_per_atom": 53, "magnetic_order": "none"}, "notes_on_the_results": {"notes": ["Another cut of this face gives 0.37 J/m², as the mean of its two sides."]}, "run_times": {"this_property": ["The learned potential PET-OMat, first guess at the structure, which DFT may not use (8 atoms): 14 s on 4 vCPUs (AMD EPYC).", "The learned potential PET-OMat, screening and relaxations of candidate slabs, 3 runs (at most 112 atoms): from 48 s (1 face) to 2.7 min (13 faces) on 16 vCPUs (AMD EPYC), summing to 4.4 min.", "r²SCAN+rVV10 relaxation in a fixed cell, 7 runs (cell with vacuum): from 32 s (16 atoms, 45 k-points, 6 steps) to 91 s (24 atoms, 36 k-points, 6 steps) on 16 vCPUs (AMD EPYC), summing to 6.9 min.", "r²SCAN+rVV10 single point, 11 runs: from 26 s (16 atoms, 91 k-points, cell with vacuum) to 66 s (32 atoms, 49 k-points, cell with vacuum) on 16 vCPUs, summing to 7.5 min.", "Together these used 5.0 vCPU-hours.", "These runs were for 7 cuts of its faces together."]}}